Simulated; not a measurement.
{"formula": "Rb4KTl3Br8", "space_group": "R-3m", "property": "refractive index and optical absorption", "method": {"name": "r²SCAN+rVV10 by independent particles, moved to HSE06's gap, without excitons, local fields, phonons or spin–orbit coupling", "program": "dft", "known_error": "In our tests on 54 crystals with direct gaps over 1.2 eV, it missed the refractive index measured below the gap by 3% on average, while Abbe numbers were about a quarter too high, and absorption near the edge was often only half the measured."}, "notes": ["If p, d or f levels of Tl form a band edge, spin–orbit coupling mixes them, which can shrink the spread between polarisations.", "The onsets share the error of HSE06's gap. In our tests on ten halides of Tl or Pb, HSE06 without spin–orbit coupling missed the measured gap by 0.3 eV on average, either way.", "In our tests on five halides of Tl or Pb, HSE06's gap with the coupling was 0.4 to 1.0 eV narrower than the measured one.", "Coordinates of k are in the reciprocal axes of the conventional cell.", "The remaining notes are on the crystal's structure and ground state.", "Without spin–orbit coupling, the gap in r²SCAN+rVV10 of a halide of Tl or Pb is typically about 10% too narrow.", "With spin–orbit coupling a gap in r²SCAN+rVV10 is usually too narrow, so it needn't be nearer the real one than the gap without."], "caution": "Some of these results are doubtful; see the notes after them.", "values": {"refractive_index_at_long_wavelengths": 1.8, "electronic_permittivity": 3.26, "refractive_index_at_589_nm": 1.85, "refractive_index_at_589_nm_by_polarisation": {"across c": 1.86, "along c": 1.85}, "birefringence_at_long_wavelengths": 0.008, "birefringence_at_589_nm": 0.009, "abbe_number": 23, "onset_of_direct_absorption_at_1_per_μm_eV": 4.49, "onset_above_band_gap_eV": 0.12, "onset_of_direct_absorption_at_10_per_μm_eV": 5.21, "direct_absorption_at_589_nm_per_μm": 0, "efficiency_of_an_ideal_solar_cell_0.5_μm_thick_by_direct_absorption_percent": 0.0}, "structure": {"cell": {"a": 9.511, "c": 23.224}, "sites": [["Rb", "3a", 0, 0, 0], ["Rb", "9e", 0.5, 0, 0], ["K", "3b", 0, 0, 0.5], ["Tl", "9d", 0.5, 0, 0.5], ["Br", "6c", 0, 0, 0.2478], ["Br", "18h", 0.1653, 0.8347, 0.5802]], "relaxed_in": "r²SCAN+rVV10", "starting_structure": "a calculated one from the Alexandria database"}, "ground_state": {"method": "r²SCAN+rVV10", "program": "dft", "energy_above_hull_meV_per_atom": 18, "magnetic_order": "none"}, "notes_on_the_results": {"notes": ["Every transition is moved up by 0.53 eV, which makes the least direct gap 4.38 eV, as in HSE06. That is also its band gap, to within 0.02 eV. The calculated cell is nearly 4 copies of a smaller one, whose bands it folds together, so the least direct gap here may be an indirect gap of that smaller cell.", "The transition across r²SCAN+rVV10's least direct gap, at the zone-boundary point k = (0, 0, 1.5) in this cell's folded zone, is allowed: its Kane energy 2|p|²/m is 1.36 eV, as a mean over polarisations (0.01 across c and 4.1 along c). That is summed over the 3 transitions within about 0.03 eV of the lowest.", "Some polarisation reaches 1 per μm at 4.40 eV, and at 4.75 eV all of them do, a spread of 0.35 eV. By axis, it is first reached at 4.75 eV across c and 4.40 eV along c.", "Up to 11 eV, the mean ε₂, smoothed by 0.1 eV, has peaks of 6.9 at 6.3 eV and 3.2 at 9.3 eV.", "Spin–orbit coupling, which is left out, narrows the band gap by 0.22 eV, and may move the onsets by as much."]}, "run_times": {"this_property": ["HSE06 single point (16 atoms, 2×2×2 k-mesh): 11 s on 16 vCPUs (AMD EPYC).", "r²SCAN+rVV10 single point with independent-particle optics (16 atoms, 3×3×3 k-mesh, 172 bands, k·p interpolation between the k-points): 2.2 min on 4 vCPUs (Intel Xeon).", "r²SCAN+rVV10 single point with independent-particle optics (16 atoms, 3×3×3 k-mesh, 1 k-point for the optics, 47 empty bands): 36 s on 4 vCPUs (Intel Xeon).", "Together these used 14 vCPU-minutes."]}}